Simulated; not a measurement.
{"formula": "Mg3WN4", "space_group": "Pmn2_1", "property": "refractive index and optical absorption", "method": {"name": "r²SCAN by independent particles, moved to HSE06's gap, without excitons, local fields, phonons or spin–orbit coupling", "program": "dft", "known_error": "In our tests on 54 crystals with direct gaps over 1.2 eV, it missed the refractive index measured below the gap by 3% on average, while Abbe numbers were about a quarter too high, and absorption near the edge was often only half the measured."}, "notes": ["Coordinates of k are in the reciprocal axes of the conventional cell.", "The remaining notes are on the crystal's structure and ground state.", "The gap in r²SCAN is typically 20 to 30% too narrow, by our tests."], "caution": "Some of these results are doubtful; see the notes after them.", "structure": {"cell": {"a": 6.734, "b": 5.821, "c": 5.244}, "sites": [["Mg", "2a", 0, 0.1622, 0], ["Mg", "4b", 0.2477, 0.3312, 0.4994], ["W", "2a", 0, 0.8295, 0.4911], ["N", "2a", 0, 0.1361, 0.5978], ["N", "2a", 0, 0.8271, 0.1378], ["N", "4b", 0.2308, 0.6772, 0.5986]], "relaxed_in": "r²SCAN", "starting_structure": "a calculated one from the Open Quantum Materials Database"}, "values": {"refractive_index_at_long_wavelengths": 2.19, "electronic_permittivity": 4.78, "refractive_index_at_589_nm": 2.25, "refractive_index_at_589_nm_by_polarisation": {"along a": 2.25, "along b": 2.24, "along c": 2.28}, "birefringence_at_long_wavelengths": 0.031, "birefringence_at_589_nm": 0.035, "abbe_number": 25, "onset_of_direct_absorption_at_1_per_μm_eV": 4.98, "onset_above_band_gap_eV": 0.15, "onset_of_direct_absorption_at_10_per_μm_eV": 5.06, "direct_absorption_at_589_nm_per_μm": 0, "efficiency_of_an_ideal_solar_cell_0.5_μm_thick_by_direct_absorption_percent": 0.0}, "ground_state": {"method": "r²SCAN", "program": "dft", "energy_above_hull_meV_per_atom": 0, "magnetic_order": "none"}, "notes_on_the_results": {"notes": ["Every transition is moved up by 0.80 eV, which makes the least direct gap 4.98 eV, as in HSE06. The band gap in HSE06 is 4.83 eV, and without phonons nothing is absorbed between the two.", "The transition across r²SCAN's least direct gap, at the zone-boundary point k = (0.5, 0, 0.5), is allowed: its Kane energy 2|p|²/m is 1.2 eV, as a mean over polarisations (1.5 along a, 0.33 along b and 1.9 along c). Several states lie at each end, and the Kane energy is summed over those at one end.", "The polarisations' onsets lie close together: their spread, from where one reaches 1 per μm to where all do, is 0.02 eV.", "Up to 12 eV, the mean ε₂, smoothed, has peaks of 7.3 at 5.6 eV and 7.9 at 7.8 eV.", "Spin–orbit coupling, which is left out, narrows the least direct gap by 0.07 eV, and may move the onsets by as much.", "The onsets share the error of HSE06's gap. In our tests on crystals other than halides to which it gave 4 to 6 eV, HSE06 missed 14 measured band gaps by 0.4 eV on average, nearly always too narrow, and 28 edges of absorption by as much, either way."]}, "run_times": {"this_property": ["HSE06 single point with band energies (16 atoms, 36 k-points, bands at 8 k-points): 43 s on 16 vCPUs (AMD EPYC).", "r²SCAN single point with independent-particle optics, 2 runs (16 atoms, 96 k-points): 20 s (1 k-point for the optics, 38 empty bands) and 2.6 min (56 empty bands) on 4 vCPUs (AMD EPYC).", "Together these used 23 vCPU-minutes."]}}